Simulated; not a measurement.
{"material": "amorphous SiO₂/largely crystalline HfO₂ with an oxide layer of 75% P and 25% Po", "family": "dipole layers between amorphous silica and largely crystalline hafnia", "design": {"dopant": "P", "codopant": "Po", "share": 25}, "added_cations_1e14_per_cm2": {"P": 5.44, "Po": 1.81}, "method": "Learned potentials made this structure. NEP89 quenched the two films, and PET-MAD relaxed them, and then, with every mass set to 25 u, melted the middle of the stack at 5000 K, held it at 3200 K for 4.5 ps, cooled it to 1400 K in 9 ps and then to 100 K, and relaxed it. r²SCAN at 500 eV (PAW, Γ point, dipole correction) then relaxed it for up to 12 steps, towards 0.12 eV/Å. Atoms tagged 0 stayed where the potentials put them, and those tagged 2 moved as one body. The undoped stacks' and crystalline oxides' values were calculated beforehand in the DFT code, with the same PAW files. A threshold shift is the vacuum step of a blank, which is the same stack with a layer of HfO₂, less this stack's. In trials with P alone, no chain of bonds joined the silica to the hafnia in 3 of 16 cells. The shift of such a cell is that of two separate faces with the oxide between them, and not of a bonded gate stack.", "check_against_measurements": "This method missed its check: for six elements, differences between mean shifts were 0.32 V off, where 0.25 was allowed and predicting no change gives 0.44. That supports a large change's direction, and not its size. The other quantities are unchecked. No measured shift was compared for P. No measured shift was compared for Po.", "limits": "There is no silicon channel, gate metal or fixed charge, and the layer was put at the interface by hand. The potentials have no explicit long-range electrostatics. PET-MAD's energies favour large dipoles more than r²SCAN's do, so it probably exaggerates differences between layers. The slab's free faces can set its gap. The melt's height is fixed by an assumed volume for each oxide, which the added thickness mostly repeats.", "note": "This is one small glass. Its step scatters from glass to glass by 0.6 to 1.2 V, depending on the layer, so only the mean of many is a prediction. A state's shares are as the DFT code divides it among the atoms, and another division would give other shares.", "zero_of_the_shifts": "The blank only adds HfO₂ to HfO₂, which should shift nothing, yet its vacuum step lies 0.26 ± 0.05 V from that of the stack with no layer, for an unknown cause. So the zero of these shifts is unsure by about that much, and those from the blank were mostly more negative than the measured ones.", "threshold_shift_of_all_cells_V": {"mean": -1.216, "standard_error": 0.086, "cells": 121, "mean_from_the_stack_with_no_layer": -0.967}, "r2SCAN": {"vacuum_step_hafnia_less_silica_eV": -0.188, "slab_gap_eV": 2.932, "highest_filled_state_shares": {"O": 0.95, "Si": 0.0, "Hf": 0.05, "Po": 0.0, "P": 0.0}, "lowest_empty_state_shares": {"O": 0.46, "Si": 0.01, "Hf": 0.05, "Po": 0.46, "P": 0.01}, "threshold_shift_V": -0.762, "largest_force_left_eV_per_angstrom": 0.098, "dopants": {"P": {"effective_coordination_number": 3.92, "oxygen_bond_angstrom": 1.536, "share_of_its_oxygens_on_Si": 0.0, "share_of_its_oxygens_on_Hf": 0.77}, "Po": {"effective_coordination_number": 3.57, "oxygen_bond_angstrom": 2.055, "share_of_its_oxygens_on_Si": 0.5, "share_of_its_oxygens_on_Hf": 0.38}}, "Si_O_Si_bridges": 46, "oxygens_on_one_Si": 4, "O_O_bonds": 0}, "structure_from_the_learned_potentials": {"cell_angstrom": [10.5, 10.5, 30.0], "elements": "O O O O Si O O Si O O O Si O O Si O O Si O O O O O O O O O O Si O Si O Si O O Si O Si O O O O Si O Si O O Si O O Si Si Si O O Si O O O O O Si Si O Si Si O Si Si Si O O O O O O O O O O Hf Hf Hf Hf Hf O Hf O O Hf Hf O O O O O O O O Hf O O O Hf Hf O Hf O O Hf Hf O Hf O O Hf O O O O O O Hf O O Hf Hf Hf O O Hf Hf Hf O Hf O O O O O O O O O O Po O O P O O O O P O O Po O P P O O P O O O O O O O P", "tags": "010000101011000010001100101101100111011101101010101010001111111000110110212121212221211122121222221122121221111222212111122112112111222211111221111111111111111111111111111", "positions_angstrom": [[1.927, 1.31, 7.524], [8.458, 8.788, 12.404], [3.949, 4.829, 5.752], [0.362, 1.265, 5.403], [1.901, 1.433, 5.891], [4.692, 8.739, 5.268], [5.761, 1.004, 15.315], [2.369, 4.428, 5.882], [1.311, 1.418, 11.862], [0.579, 6.617, 7.326], [0.535, 6.581, 11.811], [4.14, 5.41, 12.815], [9.398, 4.539, 7.103], [5.057, 4.369, 7.953], [8.849, 8.543, 5.948], [2.846, 0.21, 5.376], [0.827, 9.253, 11.922], [0.757, 1.27, 8.64], [10.086, 7.746, 5.227], [2.122, 8.178, 5.747], [9.361, 0.452, 11.32], [8.868, 5.07, 11.331], [7.41, 8.107, 5.315], [7.438, 3.297, 8.329], [5.431, 2.693, 10.016], [5.612, 6.641, 6.562], [4.815, 7.872, 9.378], [2.387, 7.846, 10.353], [5.364, 5.053, 6.522], [0.795, 4.048, 11.711], [4.379, 2.759, 11.242], [6.166, 9.104, 7.386], [8.04, 3.655, 6.852], [2.946, 3.086, 10.599], [0.183, 5.248, 9.445], [8.836, 8.114, 9.111], [9.86, 1.13, 7.835], [0.453, 0.188, 11.264], [4.393, 1.242, 11.816], [0.642, 2.587, 9.566], [2.357, 2.89, 5.329], [8.02, 9.328, 9.799], [7.583, 5.873, 10.731], [6.804, 4.389, 6.041], [1.425, 2.77, 10.978], [1.598, 4.3, 7.338], [4.425, 9.083, 11.643], [5.981, 8.136, 6.079], [6.68, 0.091, 11.642], [1.528, 5.65, 5.128], [5.145, 10.469, 11.151], [9.491, 1.085, 6.248], [6.095, 3.811, 9.074], [8.904, 10.156, 5.797], [3.611, 9.394, 7.574], [0.962, 7.053, 5.809], [2.729, 5.492, 13.689], [10.314, 8.054, 9.772], [8.084, 6.744, 9.479], [0.944, 0.06, 9.695], [6.438, 4.948, 10.143], [8.108, 9.936, 11.311], [3.955, 7.789, 10.754], [8.875, 8.168, 7.522], [4.966, 9.235, 8.465], [0.256, 5.11, 7.841], [4.117, 6.401, 11.554], [10.435, 5.21, 11.031], [3.306, 9.262, 5.975], [0.904, 7.967, 10.941], [5.101, 10.454, 9.517], [8.444, 2.309, 6.028], [2.559, 6.591, 24.81], [2.779, 0.026, 21.201], [2.555, 1.342, 24.813], [9.744, 2.22, 13.466], [6.056, 9.031, 24.869], [3.956, 3.02, 20.579], [4.304, 1.381, 22.859], [4.824, 6.227, 18.955], [9.557, 5.22, 23.339], [4.307, 2.635, 24.443], [0.808, 7.883, 24.441], [8.636, 3.418, 17.513], [7.806, 7.884, 24.44], [7.22, 9.721, 18.737], [0.997, 6.601, 20.754], [9.295, 0.04, 21.206], [7.806, 1.384, 22.858], [0.807, 2.633, 24.442], [10.302, 1.274, 19.997], [2.557, 9.032, 24.872], [9.653, 5.486, 21.157], [0.808, 4.105, 23.053], [0.803, 1.383, 22.857], [2.557, 3.783, 24.87], [9.556, 6.588, 24.811], [7.804, 6.634, 22.856], [7.167, 5.125, 18.798], [0.762, 6.384, 14.233], [6.055, 6.59, 24.811], [9.557, 3.779, 24.864], [2.618, 7.942, 20.4], [2.559, 10.47, 23.344], [2.492, 9.685, 19.22], [6.056, 1.342, 24.813], [6.057, 5.22, 23.34], [9.567, 2.811, 15.911], [0.99, 2.816, 20.23], [7.794, 6.235, 20.736], [4.362, 1.142, 20.743], [7.806, 9.357, 23.053], [6.057, 10.47, 23.343], [9.557, 9.028, 24.864], [6.057, 3.782, 24.868], [7.673, 9.42, 20.695], [4.305, 6.632, 22.854], [1.092, 6.157, 16.265], [4.053, 3.813, 15.622], [6.93, 3.219, 16.589], [5.949, 5.431, 21.265], [4.306, 4.105, 23.053], [4.306, 7.882, 24.441], [1.795, 8.062, 14.505], [3.18, 1.172, 18.977], [7.807, 2.635, 24.441], [4.494, 6.911, 20.82], [2.496, 9.526, 15.562], [4.307, 9.355, 23.054], [2.53, 5.485, 21.127], [2.565, 3.121, 19.2], [5.171, 2.458, 16.613], [9.558, 10.47, 23.341], [0.811, 9.356, 23.054], [2.557, 5.22, 23.34], [7.806, 4.106, 23.052], [6.111, 0.177, 21.23], [9.443, 7.12, 14.267], [8.919, 2.056, 18.843], [6.277, 7.877, 20.848], [0.692, 6.774, 18.73], [9.557, 1.338, 24.814], [0.806, 6.631, 22.856], [8.847, 7.854, 20.34], [5.148, 5.961, 14.017], [3.925, 5.775, 15.694], [1.342, 2.655, 14.945], [2.106, 4.859, 18.09], [10.276, 3.03, 14.55], [10.409, 4.542, 14.31], [5.827, 5.776, 16.768], [3.199, 1.263, 16.004], [6.898, 6.658, 11.944], [5.718, 5.217, 18.224], [5.688, 1.106, 18.155], [0.659, 10.304, 19.096], [7.56, 7.53, 13.714], [4.604, 3.917, 12.367], [1.708, 1.689, 16.136], [5.711, 10.0, 15.302], [4.73, 9.528, 19.148], [5.687, 9.45, 16.821], [0.846, 5.65, 17.699], [4.41, 9.437, 14.745], [4.943, 3.879, 18.211], [6.966, 9.47, 14.661], [2.68, 8.919, 17.345], [10.035, 4.862, 17.757], [1.417, 2.355, 17.451], [0.971, 0.36, 15.85], [5.826, 10.093, 18.26]]}, "structure_after_r2SCAN": {"cell_angstrom": [10.5, 10.5, 30.0], "elements": "O O O O Si O O Si O O O Si O O Si O O Si O O O O O O O O O O Si O Si O Si O O Si O Si O O O O Si O Si O O Si O O Si Si Si O O Si O O O O O Si Si O Si Si O Si Si Si O O O O O O O O O O Hf Hf Hf Hf Hf O Hf O O Hf Hf O O O O O O O O Hf O O O Hf Hf O Hf O O Hf Hf O Hf O O Hf O O O O O O Hf O O Hf Hf Hf O O Hf Hf Hf O Hf O O O O O O O O O O Po O O P O O O O P O O Po O P P O O P O O O O O O O P", "tags": "010000101011000010001100101101100111011101101010101010001111111000110110212121212221211122121222221122121221111222212111122112112111222211111221111111111111111111111111111", "positions_angstrom": [[1.927, 1.31, 7.524], [8.546, 8.776, 12.426], [3.949, 4.829, 5.752], [0.362, 1.265, 5.403], [1.901, 1.433, 5.891], [4.692, 8.739, 5.268], [6.078, 0.838, 15.327], [2.369, 4.428, 5.882], [1.3, 1.405, 11.857], [0.579, 6.617, 7.326], [0.606, 6.565, 11.781], [4.208, 5.413, 12.831], [9.398, 4.539, 7.103], [5.057, 4.369, 7.953], [8.849, 8.543, 5.948], [2.846, 0.21, 5.376], [0.843, 9.24, 11.902], [0.757, 1.27, 8.64], [10.086, 7.746, 5.227], [2.122, 8.178, 5.747], [9.36, 0.444, 11.315], [8.861, 5.178, 11.374], [7.41, 8.107, 5.315], [7.438, 3.297, 8.329], [5.398, 2.694, 9.992], [5.612, 6.641, 6.562], [4.83, 7.87, 9.375], [2.41, 7.851, 10.326], [5.364, 5.053, 6.522], [0.719, 4.022, 11.72], [4.4, 2.767, 11.263], [6.166, 9.104, 7.386], [8.04, 3.655, 6.852], [2.939, 3.12, 10.696], [0.167, 5.229, 9.444], [8.843, 8.091, 9.108], [9.86, 1.13, 7.835], [0.451, 0.173, 11.257], [4.43, 1.244, 11.823], [0.676, 2.588, 9.562], [2.357, 2.89, 5.329], [8.025, 9.285, 9.822], [7.562, 5.921, 10.711], [6.804, 4.389, 6.041], [1.411, 2.771, 11.002], [1.598, 4.3, 7.338], [4.413, 9.082, 11.645], [5.981, 8.136, 6.079], [6.692, 0.023, 11.678], [1.528, 5.65, 5.128], [5.161, 10.454, 11.163], [9.491, 1.085, 6.248], [6.094, 3.81, 9.077], [8.904, 10.156, 5.797], [3.611, 9.394, 7.574], [0.962, 7.053, 5.809], [2.817, 5.439, 13.719], [10.322, 8.029, 9.765], [8.089, 6.706, 9.409], [0.937, 0.053, 9.684], [6.453, 4.93, 10.157], [8.13, 9.895, 11.332], [3.972, 7.782, 10.756], [8.875, 8.168, 7.522], [4.966, 9.235, 8.465], [0.256, 5.11, 7.841], [4.128, 6.399, 11.563], [10.429, 5.227, 11.037], [3.306, 9.262, 5.975], [0.93, 7.954, 10.923], [5.116, 10.448, 9.525], [8.444, 2.309, 6.028], [2.67, 6.554, 24.884], [2.885, -0.002, 21.255], [2.665, 1.305, 24.887], [9.777, 2.257, 13.564], [6.167, 8.994, 24.943], [4.192, 3.002, 20.561], [4.414, 1.344, 22.933], [4.977, 6.117, 19.009], [9.668, 5.183, 23.413], [4.418, 2.598, 24.517], [0.919, 7.846, 24.514], [8.864, 3.38, 17.604], [7.916, 7.847, 24.514], [7.392, 9.776, 18.845], [1.139, 6.583, 20.842], [9.435, -0.016, 21.285], [7.917, 1.347, 22.932], [0.918, 2.596, 24.515], [10.521, 1.271, 20.183], [2.668, 8.995, 24.946], [9.766, 5.452, 21.228], [0.919, 4.068, 23.126], [0.914, 1.346, 22.931], [2.668, 3.746, 24.944], [9.666, 6.551, 24.885], [7.915, 6.597, 22.93], [7.313, 5.034, 18.799], [0.928, 6.366, 14.312], [6.166, 6.553, 24.884], [9.668, 3.742, 24.938], [2.755, 7.905, 20.445], [2.67, 10.433, 23.418], [2.638, 9.667, 19.276], [6.167, 1.304, 24.887], [6.167, 5.183, 23.414], [9.877, 2.715, 16.053], [1.235, 2.825, 20.181], [7.92, 6.193, 20.818], [4.49, 1.115, 20.832], [7.917, 9.32, 23.127], [6.168, 10.433, 23.417], [9.668, 8.991, 24.938], [6.168, 3.745, 24.941], [7.796, 9.385, 20.799], [4.415, 6.594, 22.928], [1.25, 6.217, 16.333], [4.308, 3.748, 15.529], [7.197, 3.179, 16.566], [6.076, 5.376, 21.329], [4.417, 4.068, 23.127], [4.417, 7.845, 24.515], [2.009, 8.024, 14.531], [3.354, 1.118, 19.029], [7.918, 2.598, 24.515], [4.626, 6.83, 20.89], [2.719, 9.478, 15.608], [4.418, 9.318, 23.128], [2.654, 5.46, 21.208], [2.82, 3.098, 19.162], [5.467, 2.392, 16.514], [9.669, 10.433, 23.415], [0.921, 9.319, 23.128], [2.668, 5.183, 23.414], [7.917, 4.069, 23.126], [6.222, 0.14, 21.304], [9.627, 7.12, 14.216], [9.17, 2.081, 18.982], [6.368, 7.841, 20.915], [0.819, 6.757, 18.808], [9.668, 1.301, 24.887], [0.916, 6.594, 22.93], [8.94, 7.811, 20.386], [5.237, 5.976, 14.018], [4.111, 5.675, 15.718], [1.531, 2.552, 14.814], [2.312, 4.907, 18.112], [10.443, 2.99, 14.634], [10.586, 4.511, 14.448], [5.965, 5.762, 16.788], [3.479, 1.181, 15.796], [6.887, 6.801, 11.855], [5.868, 5.148, 18.234], [5.852, 1.084, 18.081], [0.823, 10.352, 19.165], [7.732, 7.439, 13.677], [4.7, 3.933, 12.359], [2.018, 1.667, 16.028], [5.963, 9.837, 15.389], [4.893, 9.545, 19.187], [5.939, 9.35, 16.912], [1.026, 5.667, 17.757], [4.664, 9.27, 14.836], [5.095, 3.808, 18.122], [7.201, 9.226, 14.771], [2.864, 8.875, 17.386], [10.238, 4.834, 17.784], [1.898, 2.453, 17.295], [1.229, 0.344, 15.921], [6.008, 10.088, 18.318]]}, "run_times": ["melt and quench of 2 cells with the learned potential PET-MAD, 64 runs (171 atoms): 2,550 to 6,141 s each on 4 vCPUs (AMD EPYC, Intel Xeon).", "r²SCAN relaxation, 126 runs (171 atoms): 370 to 3,231 s each on 16 vCPUs (AMD EPYC, Intel Xeon).", "HSE06 single point, 4 runs (171 atoms): 713 to 1,000 s each on 16 vCPUs (AMD EPYC)."]}